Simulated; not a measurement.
{"formula": "Na2LiP3O9·4H2O", "space_group": "P-1", "property": "refractive index and optical absorption", "method": {"name": "r²SCAN by independent particles, moved to HSE06's gap, without excitons, local fields, phonons or spin–orbit coupling", "program": "dft", "known_error": "In our tests on 54 crystals with direct gaps over 1.2 eV, it missed the refractive index measured below the gap by 3% on average, while Abbe numbers were about a quarter too high, and absorption near the edge was often only half the measured."}, "notes": ["The onsets share the error of HSE06's gap. In our tests on 19 crystals other than halides to which it gave over 6 eV, HSE06 missed the measured gap, mostly an edge of absorption, by 0.65 eV on average, and was usually too narrow.", "The remaining notes are on the crystal's structure and ground state.", "The gap in r²SCAN is typically 20 to 30% too narrow, by our tests."], "structure": {"cell": {"a": 6.88, "b": 9.333, "c": 9.785, "alpha": 94.95, "beta": 104.34, "gamma": 108.15}, "sites": [["Na", "2i", 0.0643, 0.4494, 0.3457], ["Na", "2i", 0.3124, 0.839, 0.5331], ["Li", "2i", 0.1268, 0.2409, 0.1145], ["H", "2i", 0.0317, 0.9505, 0.1366], ["H", "2i", 0.0728, 0.7194, 0.2078], ["H", "2i", 0.1799, 0.0583, 0.2795], ["H", "2i", 0.2383, 0.811, 0.8393], ["H", "2i", 0.241, 0.7123, 0.9554], ["H", "2i", 0.2937, 0.7063, 0.2322], ["H", "2i", 0.4112, 0.0623, 0.1804], ["H", "2i", 0.4663, 0.0489, 0.8235], ["P", "2i", 0.2255, 0.203, 0.5304], ["P", "2i", 0.3138, 0.2757, 0.8379], ["P", "2i", 0.4248, 0.5182, 0.6782], ["O", "2i", 0.0299, 0.2221, 0.442], ["O", "2i", 0.1426, 0.0508, 0.1752], ["O", "2i", 0.1417, 0.7329, 0.8764], ["O", "2i", 0.1605, 0.2387, 0.9251], ["O", "2i", 0.1818, 0.6983, 0.2789], ["O", "2i", 0.1887, 0.1682, 0.6834], ["O", "2i", 0.2654, 0.5812, 0.5987], ["O", "2i", 0.3139, 0.0917, 0.4733], ["O", "2i", 0.3351, 0.4443, 0.8047], ["O", "2i", 0.3463, 0.3864, 0.2631], ["O", "2i", 0.4195, 0.3662, 0.5826], ["O", "2i", 0.4449, 0.9426, 0.7886], ["O", "2i", 0.4724, 0.7405, 0.1124]], "relaxed_in": "r²SCAN", "starting_structure": "a measured one from the Crystallography Open Database"}, "values": {"refractive_index_at_long_wavelengths": 1.48, "electronic_permittivity": 2.2, "refractive_index_at_589_nm": 1.49, "refractive_index_at_589_nm_by_polarisation": {"at 47° from c": 1.48, "at 44° from c": 1.49, "at 20° from a": 1.51}, "birefringence_at_long_wavelengths": 0.029, "birefringence_at_589_nm": 0.03, "abbe_number": 83, "onset_of_direct_absorption_at_1_per_μm_eV": 7.82, "onset_above_band_gap_eV": 0.71, "onset_of_direct_absorption_at_10_per_μm_eV": 9.04, "direct_absorption_at_589_nm_per_μm": 0, "efficiency_of_an_ideal_solar_cell_0.5_μm_thick_by_direct_absorption_percent": 0.0}, "ground_state": {"method": "r²SCAN", "program": "dft", "energy_above_hull_meV_per_atom": 26, "magnetic_order": "none"}, "notes_on_the_results": {"notes": ["Every transition is moved up by 1.18 eV, which makes the least direct gap 7.15 eV, as in HSE06. The band gap in HSE06 is 7.11 eV, and without phonons nothing is absorbed between the two.", "The transition across r²SCAN's least direct gap, at Γ, is weak: its Kane energy 2|p|²/m is 0.04 eV, as a mean over polarisations. That is summed over the 2 transitions within about 0.03 eV of the lowest. The first transition at that point whose mean Kane energy is 1 eV or more lies 1.32 eV higher.", "Direct absorption that is under 1 per μm, but can still matter in a thick piece, begins at the least direct gap of 7.15 eV.", "Some polarisation reaches 1 per μm at 7.73 eV, and at 8.16 eV all of them do, a spread of 0.43 eV. The first polarisation lies at 29° from a and the last at 43° from a, 65° apart.", "Up to 14 eV, the mean ε₂, smoothed, has a peak of 2.2 at 10.8 eV."]}, "run_times": {"this_property": ["HSE06 single point with band energies (54 atoms, 12 k-points, bands at 6 k-points): 81 s on 16 vCPUs (AMD EPYC).", "r²SCAN single point with independent-particle optics, 2 runs (54 atoms, 36 k-points): 31 s (1 k-point for the optics, 97 empty bands) and 12 min (143 empty bands) on 16 vCPUs (AMD EPYC).", "Together these used 3.6 vCPU-hours."]}}